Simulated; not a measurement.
{"material": "amorphous SiO₂/largely crystalline HfO₂ with an oxide layer of 75% Na and 25% Mo", "family": "dipole layers between amorphous silica and largely crystalline hafnia", "design": {"dopant": "Na", "codopant": "Mo", "share": 25}, "added_cations_1e14_per_cm2": {"Mo": 1.81, "Na": 5.44}, "method": "Learned potentials made this structure. NEP89 quenched the two films, and PET-MAD relaxed them, and then, with every mass set to 25 u, melted the middle of the stack at 5000 K, held it at 3200 K for 4.5 ps, cooled it to 1400 K in 9 ps and then to 100 K, and relaxed it. r²SCAN at 500 eV (PAW, Γ point, dipole correction) then relaxed it for up to 12 steps, towards 0.12 eV/Å. Atoms tagged 0 stayed where the potentials put them, and those tagged 2 moved as one body. The undoped stacks' and crystalline oxides' values were calculated beforehand in the DFT code, with the same PAW files. A threshold shift is the vacuum step of a blank, which is the same stack with a layer of HfO₂, less this stack's.", "check_against_measurements": "This method missed its check: for six elements, differences between mean shifts were 0.32 V off, where 0.25 was allowed and predicting no change gives 0.44. That supports a large change's direction, and not its size. The other quantities are unchecked. No measured shift was compared for Mo. No measured shift was compared for Na.", "limits": "There is no silicon channel, gate metal or fixed charge, and the layer was put at the interface by hand. The potentials have no explicit long-range electrostatics. PET-MAD's energies favour large dipoles more than r²SCAN's do, so it probably exaggerates differences between layers. The slab's free faces can set its gap. The melt's height is fixed by an assumed volume for each oxide, which the added thickness mostly repeats.", "note": "This is one small glass. Its step scatters from glass to glass by 0.6 to 1.2 V, depending on the layer, so only the mean of many is a prediction. A state's shares are as the DFT code divides it among the atoms, and another division would give other shares.", "zero_of_the_shifts": "The blank only adds HfO₂ to HfO₂, which should shift nothing, yet its vacuum step lies 0.26 ± 0.05 V from that of the stack with no layer, for an unknown cause. So the zero of these shifts is unsure by about that much, and those from the blank were mostly more negative than the measured ones.", "threshold_shift_of_all_cells_V": {"mean": -1.388, "standard_error": 0.07, "cells": 127, "mean_from_the_stack_with_no_layer": -1.122}, "r2SCAN": {"vacuum_step_hafnia_less_silica_eV": 0.662, "slab_gap_eV": 2.647, "highest_filled_state_shares": {"Si": 0.0, "O": 0.94, "Hf": 0.05, "Mo": 0.0, "Na": 0.01}, "lowest_empty_state_shares": {"Si": 0.0, "O": 0.37, "Hf": 0.04, "Mo": 0.58, "Na": 0.0}, "threshold_shift_V": -2.262, "largest_force_left_eV_per_angstrom": 0.104, "dopants": {"Mo": {"effective_coordination_number": 4.01, "oxygen_bond_angstrom": 1.796, "share_of_its_oxygens_on_Si": 0.11, "share_of_its_oxygens_on_Hf": 0.56}, "Na": {"effective_coordination_number": 3.79, "oxygen_bond_angstrom": 2.357, "share_of_its_oxygens_on_Si": 0.21, "share_of_its_oxygens_on_Hf": 0.68}}, "Si_O_Si_bridges": 47, "oxygens_on_one_Si": 2, "O_O_bonds": 0}, "structure_from_the_learned_potentials": {"cell_angstrom": [10.5, 10.5, 29.0], "elements": "Si Si Si Si O Si O O O O O O O O Si O Si O O O O Si Si O Si O Si Si O Si O Si O O Si O O Si Si O Si O O O Si O Si O O O O O O O O Si O O O Si O O O O O O Si O O O Si O O O O Hf Hf Hf O O Hf O Hf O Hf O O Hf O O Hf Hf O O Hf Hf O O Hf Hf O O O O Hf O O Hf O Hf O O Hf O O O O O O O Hf O O O O Hf Hf O O O O O Hf Hf O O O O O O O O Hf Hf Mo O Na O Na Mo Na O Na O O O O Na O O Na", "tags": "10110101010010101001100110010000001010010001110011011111001011010101111012222222211112211112212111111122111221212121221211121121221112221212222211111111111111111", "positions_angstrom": [[5.301, 10.306, 11.824], [0.029, 0.477, 6.324], [5.431, 2.775, 12.203], [1.476, 1.019, 10.019], [0.359, 4.674, 5.685], [8.431, 2.771, 11.512], [9.82, 3.483, 7.707], [8.839, 1.182, 11.736], [0.684, 6.24, 7.895], [6.855, 9.843, 11.999], [0.181, 1.954, 5.673], [3.672, 9.9, 7.976], [10.376, 7.501, 10.151], [10.15, 7.222, 5.696], [4.417, 3.915, 9.614], [7.643, 7.976, 5.774], [10.324, 6.137, 9.244], [6.54, 6.491, 7.572], [8.519, 3.264, 5.404], [2.391, 0.391, 11.22], [1.42, 8.55, 12.192], [5.299, 6.483, 8.584], [2.772, 0.63, 7.375], [1.324, 4.247, 12.417], [8.366, 10.138, 11.449], [7.267, 3.893, 7.626], [9.726, 9.904, 8.845], [1.449, 3.915, 10.829], [4.418, 3.445, 8.076], [9.18, 8.419, 6.201], [9.658, 9.838, 5.525], [4.358, 3.107, 6.505], [4.987, 6.878, 5.493], [2.139, 1.494, 8.603], [10.384, 4.882, 12.978], [1.559, 10.446, 6.533], [4.077, 9.313, 12.388], [0.732, 6.16, 6.265], [6.57, 6.749, 5.984], [5.318, 7.99, 9.163], [3.713, 6.039, 6.156], [9.44, 8.628, 7.82], [3.912, 6.239, 7.76], [5.116, 2.863, 10.586], [4.288, 9.215, 9.295], [3.022, 8.562, 10.109], [8.556, 4.02, 8.581], [9.779, 0.637, 7.769], [4.728, 3.829, 13.139], [10.265, 6.446, 12.492], [2.232, 6.563, 5.763], [0.897, 2.403, 10.596], [5.242, 5.356, 9.761], [9.379, 9.028, 12.107], [8.347, 3.128, 9.921], [10.463, 7.857, 11.752], [7.074, 5.351, 5.333], [8.817, 5.601, 8.904], [0.77, 6.389, 16.153], [9.993, 3.36, 6.096], [0.492, 4.956, 10.099], [2.518, 8.21, 15.455], [3.708, 4.437, 5.808], [0.526, 10.213, 9.761], [3.584, 1.677, 6.416], [10.144, 4.811, 14.549], [7.146, 3.866, 6.002], [2.941, 4.166, 10.256], [5.017, 10.339, 10.21], [8.446, 9.932, 9.837], [2.684, 9.303, 11.501], [5.812, 2.971, 5.772], [0.824, 2.898, 20.009], [0.778, 6.674, 23.614], [7.782, 6.674, 23.607], [4.281, 0.055, 22.136], [6.03, 2.72, 23.237], [7.781, 0.057, 22.138], [6.03, 4.19, 21.844], [9.533, 6.719, 21.651], [9.53, 2.72, 23.243], [5.73, 0.436, 17.905], [4.32, 9.466, 18.479], [7.723, 5.468, 19.916], [1.319, 1.235, 16.764], [6.032, 6.718, 21.651], [9.531, 4.191, 21.852], [4.228, 4.407, 18.25], [5.89, 3.145, 17.677], [4.248, 5.56, 19.974], [0.997, 8.2, 17.072], [7.781, 5.305, 22.134], [7.777, 3.868, 23.664], [9.562, 5.092, 18.087], [0.781, 5.307, 22.139], [7.525, 4.408, 18.132], [0.457, 9.97, 16.376], [4.267, 8.114, 20.011], [0.828, 4.159, 18.522], [2.582, 1.634, 19.589], [2.408, 5.429, 18.254], [4.287, 2.836, 19.615], [2.527, 1.471, 21.654], [2.53, 9.443, 21.853], [9.613, 1.541, 19.6], [0.767, 0.365, 19.93], [2.789, 0.4, 17.886], [0.779, 0.058, 22.139], [6.032, 1.468, 21.654], [6.059, 7.068, 19.52], [2.527, 6.722, 21.656], [5.908, 5.624, 18.064], [4.281, 5.306, 22.135], [7.932, 5.073, 16.158], [4.282, 6.672, 23.609], [2.4, 2.927, 17.82], [9.53, 9.442, 21.848], [4.281, 3.865, 23.662], [4.253, 0.329, 20.052], [6.031, 9.44, 21.847], [6.097, 1.677, 19.367], [7.892, 0.404, 19.911], [10.283, 2.251, 17.717], [0.78, 1.425, 23.614], [7.914, 2.798, 19.265], [9.445, 6.811, 19.445], [2.53, 2.719, 23.239], [2.159, 1.603, 15.117], [7.779, 9.116, 23.664], [0.777, 9.117, 23.665], [0.722, 5.577, 20.075], [3.851, 5.174, 16.132], [2.532, 6.938, 19.594], [2.529, 7.97, 23.241], [4.281, 9.114, 23.663], [0.781, 3.868, 23.667], [8.863, 7.248, 14.685], [7.781, 1.425, 23.613], [5.784, 8.282, 17.943], [4.28, 1.423, 23.608], [2.531, 4.192, 21.85], [9.53, 1.471, 21.657], [6.031, 7.968, 23.237], [9.53, 7.969, 23.237], [3.425, 6.656, 15.104], [2.844, 8.127, 17.93], [4.478, 1.591, 16.339], [2.634, 6.01, 13.712], [1.603, 9.981, 14.263], [9.395, 6.178, 15.872], [7.681, 9.432, 17.926], [7.878, 7.973, 19.636], [4.329, 5.895, 12.191], [9.341, 7.521, 17.274], [0.668, 7.904, 19.102], [5.091, 1.21, 12.577], [7.038, 2.949, 12.284], [6.014, 4.961, 14.935], [9.362, 3.878, 12.208], [4.984, 7.051, 14.454], [2.662, 3.621, 14.236]]}, "structure_after_r2SCAN": {"cell_angstrom": [10.5, 10.5, 29.0], "elements": "Si Si Si Si O Si O O O O O O O O Si O Si O O O O Si Si O Si O Si Si O Si O Si O O Si O O Si Si O Si O O O Si O Si O O O O O O O O Si O O O Si O O O O O O Si O O O Si O O O O Hf Hf Hf O O Hf O Hf O Hf O O Hf O O Hf Hf O O Hf Hf O O Hf Hf O O O O Hf O O Hf O Hf O O Hf O O O O O O O Hf O O O O Hf Hf O O O O O Hf Hf O O O O O O O O Hf Hf Mo O Na O Na Mo Na O Na O O O O Na O O Na", "tags": "10110101010010101001100110010000001010010001110011011111001011010101111012222222211112211112212111111122111221212121221211121121221112221212222211111111111111111", "positions_angstrom": [[5.302, 10.35, 11.812], [0.029, 0.477, 6.324], [5.511, 2.805, 12.167], [1.474, 1.031, 10.03], [0.359, 4.674, 5.685], [8.535, 2.768, 11.547], [9.82, 3.483, 7.707], [8.927, 1.171, 11.711], [0.684, 6.24, 7.895], [6.859, 9.905, 11.984], [0.181, 1.954, 5.673], [3.672, 9.9, 7.976], [10.384, 7.511, 10.123], [10.15, 7.222, 5.696], [4.453, 3.904, 9.617], [7.643, 7.976, 5.774], [10.33, 6.132, 9.253], [6.54, 6.491, 7.572], [8.519, 3.264, 5.404], [2.391, 0.385, 11.211], [1.414, 8.51, 12.161], [5.299, 6.483, 8.584], [2.772, 0.63, 7.375], [1.428, 4.321, 12.399], [8.384, 10.15, 11.436], [7.267, 3.893, 7.626], [9.726, 9.904, 8.845], [1.49, 3.934, 10.83], [4.418, 3.445, 8.076], [9.18, 8.419, 6.201], [9.658, 9.838, 5.525], [4.358, 3.107, 6.505], [4.987, 6.878, 5.493], [2.139, 1.494, 8.603], [10.492, 4.907, 13.031], [1.559, 10.446, 6.533], [4.069, 9.369, 12.41], [0.732, 6.16, 6.265], [6.57, 6.749, 5.984], [5.317, 7.996, 9.149], [3.713, 6.039, 6.156], [9.44, 8.628, 7.82], [3.912, 6.239, 7.76], [5.222, 2.859, 10.536], [4.286, 9.219, 9.302], [3.04, 8.567, 10.127], [8.556, 4.02, 8.581], [9.779, 0.637, 7.769], [4.855, 3.934, 13.027], [10.232, 6.402, 12.4], [2.232, 6.563, 5.763], [0.919, 2.418, 10.618], [5.267, 5.357, 9.752], [9.348, 8.996, 12.056], [8.417, 3.167, 9.956], [10.455, 7.844, 11.745], [7.074, 5.351, 5.333], [8.817, 5.601, 8.904], [1.268, 6.661, 16.13], [9.993, 3.36, 6.096], [0.514, 4.937, 10.07], [3.219, 8.359, 15.527], [3.708, 4.437, 5.808], [0.528, 10.225, 9.748], [3.584, 1.677, 6.416], [10.464, 4.968, 14.6], [7.146, 3.866, 6.002], [2.974, 4.121, 10.225], [5.02, 10.349, 10.2], [8.435, 9.955, 9.815], [2.662, 9.296, 11.519], [5.812, 2.971, 5.772], [1.381, 3.356, 20.112], [1.35, 7.135, 23.737], [8.353, 7.134, 23.73], [4.853, 0.516, 22.259], [6.602, 3.18, 23.36], [8.352, 0.518, 22.261], [6.602, 4.651, 21.967], [10.105, 7.179, 21.774], [10.102, 3.18, 23.366], [6.307, 0.881, 18.037], [4.887, 9.911, 18.614], [8.278, 5.914, 20.041], [1.918, 1.612, 16.888], [6.604, 7.178, 21.774], [10.103, 4.651, 21.976], [4.782, 4.825, 18.39], [6.455, 3.586, 17.796], [4.779, 6.011, 20.088], [1.602, 8.485, 17.098], [8.353, 5.765, 22.257], [8.348, 4.328, 23.787], [10.122, 5.535, 18.216], [1.353, 5.767, 22.262], [8.08, 4.849, 18.261], [1.232, 10.283, 16.419], [4.835, 8.563, 20.134], [1.4, 4.617, 18.626], [3.15, 2.089, 19.723], [2.98, 5.915, 18.298], [4.86, 3.292, 19.747], [3.099, 1.931, 21.777], [3.101, 9.904, 21.976], [10.19, 1.98, 19.72], [1.348, 0.815, 20.049], [3.396, 0.868, 18.02], [1.35, 0.518, 22.262], [6.604, 1.928, 21.777], [6.622, 7.512, 19.637], [3.099, 7.182, 21.779], [6.447, 6.055, 18.196], [4.852, 5.766, 22.258], [8.443, 5.487, 16.284], [4.854, 7.132, 23.732], [2.965, 3.372, 17.952], [10.101, 9.902, 21.971], [4.853, 4.325, 23.785], [4.831, 0.787, 20.178], [6.603, 9.9, 21.97], [6.684, 2.106, 19.504], [8.454, 0.858, 20.042], [10.866, 2.624, 17.815], [1.352, 1.885, 23.737], [8.495, 3.24, 19.369], [10.01, 7.229, 19.604], [3.102, 3.18, 23.362], [2.854, 1.986, 15.29], [8.351, 9.576, 23.787], [1.349, 9.578, 23.788], [1.333, 6.019, 20.185], [4.436, 5.417, 16.144], [3.11, 7.386, 19.704], [3.101, 8.43, 23.364], [4.853, 9.575, 23.786], [1.352, 4.328, 23.79], [9.418, 7.542, 14.636], [8.352, 1.885, 23.736], [6.336, 8.714, 18.058], [4.852, 1.883, 23.731], [3.102, 4.652, 21.973], [10.102, 1.931, 21.78], [6.603, 8.428, 23.36], [10.101, 8.429, 23.36], [3.98, 6.793, 15.036], [3.383, 8.624, 18.051], [5.048, 2.114, 16.548], [3.02, 6.173, 13.732], [2.879, 10.376, 14.497], [9.902, 6.578, 15.935], [8.227, 9.871, 18.0], [8.463, 8.407, 19.694], [4.743, 6.015, 12.19], [9.886, 7.942, 17.232], [1.196, 8.278, 19.104], [5.075, 1.259, 12.546], [7.119, 2.889, 12.283], [6.592, 5.174, 15.034], [9.458, 3.828, 12.332], [5.493, 7.102, 14.215], [2.896, 3.902, 14.201]]}, "run_times": ["melt and quench of 2 cells with the learned potential PET-MAD, 64 runs (161 atoms): 1,928 to 7,036 s each on 4 vCPUs (AMD EPYC, Intel Xeon).", "r²SCAN relaxation, 127 runs (161 atoms): 103 to 718 s each on 16 vCPUs (AMD EPYC, Intel Xeon).", "HSE06 single point, 4 runs (161 atoms): 745 to 790 s each on 16 vCPUs (AMD EPYC, Intel Xeon)."]}